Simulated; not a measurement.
{"formula": "TlBaPuCl6", "space_group": "P-31c", "property": "refractive index and optical absorption", "method": {"name": "r²SCAN+rVV10 by independent particles, moved to HSE06's gap, without excitons, local fields, phonons or spin–orbit coupling", "program": "dft", "known_error": "We have no test on magnets, and in our tests on 54 other crystals with direct gaps over 1.2 eV, it missed the refractive index measured below the gap by 3% on average."}, "notes": ["Spin–orbit coupling, which is left out, splits a partly filled f shell, and may change the gap and this spectrum markedly.", "The onsets share the error of HSE06's gap. We have no test on such magnets, and in our tests on four magnetic dioxides of actinides HSE06 missed the measured gap by 0.3 eV on average.", "The remaining notes are on the crystal's structure and ground state.", "A partly filled 5f shell has several states in r²SCAN, and a calculation can end in one that is up to 0.1 eV per atom above the lowest, with another gap and another ranking of the magnetic orders.", "r²SCAN puts the filled 5f levels of plutonium too high and the empty ones too low, so the real gap may be much wider than r²SCAN's, as it was by 1.5 to 2 eV in our tests of three dioxides.", "With spin–orbit coupling a gap in r²SCAN+rVV10 is usually too narrow, so it needn't be nearer the real one than the gap without.", "r²SCAN+rVV10 can choose the wrong magnetic order, or give one to a crystal that really has none."], "caution": "Some of these results are doubtful; see the notes after them.", "structure": {"cell": {"a": 7.759, "c": 11.857}, "sites": [["Tl", "2b", 0, 0, 0], ["Ba", "2c", "1/3", "2/3", 0.25], ["Pu", "2d", "2/3", "1/3", 0.25], ["Cl", "12i", 0.0332, 0.3764, 0.6257]], "relaxed_in": "r²SCAN+rVV10", "starting_structure": "a calculated one from the Alexandria database"}, "values": {"refractive_index_at_long_wavelengths": 1.68, "electronic_permittivity": 2.83, "refractive_index_at_589_nm": 1.7, "refractive_index_at_589_nm_by_polarisation": {"across c": 1.72, "along c": 1.67}, "birefringence_at_long_wavelengths": 0.05, "birefringence_at_589_nm": 0.053, "abbe_number": 46, "onset_of_direct_absorption_at_1_per_μm_eV": 5.52, "onset_above_band_gap_eV": 1.93, "onset_of_direct_absorption_at_10_per_μm_eV": 6.07, "direct_absorption_at_589_nm_per_μm": 0, "efficiency_of_an_ideal_solar_cell_0.5_μm_thick_by_direct_absorption_percent": 0.1}, "ground_state": {"method": "r²SCAN+rVV10", "program": "dft", "energy_above_hull_meV_per_atom": 111, "magnetic_order": "ferromagnetic", "kind_of_order_is_decided_in_this_method": false}, "notes_on_the_results": {"notes": ["Every transition is moved up by 2.47 eV, which makes the least direct gap 3.59 eV, as in HSE06. That is also its band gap.", "The transition across r²SCAN+rVV10's least direct gap, at M, is forbidden or nearly so: its Kane energy 2|p|²/m is under 0.01 eV. No transition at that point up to 3.0 eV higher has a mean Kane energy of 1 eV.", "Direct absorption that is under 1 per μm, but can still matter in a thick piece, begins at the least direct gap of 3.59 eV.", "Some polarisation reaches 1 per μm at 5.48 eV, and at 5.64 eV all of them do, a spread of 0.16 eV. By axis, it is first reached at 5.51 eV across c and 5.60 eV along c.", "Up to 11 eV, the mean ε₂, smoothed by 0.1 eV, has peaks of 0.88 at 6.7 eV and 4.4 at 9.3 eV.", "The shift exceeds the gap that it corrects, so the strength of the absorption near the edge is uncertain. Where that absorption is strong, the index is uncertain too, even at long wavelengths. In a magnet one shift for all transitions is crude, and those within an ion's own shell, which colour many such crystals, are missing. Its magnetic order, with its orbitals, has less symmetry than the given structure, and so adds to any difference between polarisations. Domains, or warmth, would average that part out. With Tl and Pu, spin–orbit coupling could lower the edge by anything from almost nothing to about 1.2 eV, and no value from this spectrum is corrected for that. If p, d or f levels of Tl and Pu form a band edge, spin–orbit coupling mixes them, which can brighten a weak or forbidden transition, though not one that parity forbids, and can shrink the spread between polarisations. r²SCAN+rVV10 misplaces the f levels of Pu, so the transitions from or to them are unreliable.", "The order of its spins splits polarisations that the given structure makes alike, so the spread of the onsets is unsure, and the birefringence may owe something to that order.", "The remaining notes are on the crystal's structure and ground state.", "The ground state's moments on plutonium are the spins alone, without the orbital moments that spin–orbit coupling brings. The real moments on plutonium, and their order, may be quite different, or they may vanish.", "The magnetic order is undecided, since the lowest states are too close to rank with confidence. The spins lie 7.4 Å or more apart and hardly couple, so they would be paramagnetic at all but the lowest temperatures.", "A distortion to a lower symmetry strains the crystal by up to 0.5% and shifts atoms by up to 0.01 Å, which is averaged out in the structure that is given."]}, "run_times": {"this_property": ["HSE06 single point with band energies, 2 runs (18 atoms, 18 k-points, bands at 6 k-points, spin-polarised): 9.4 min each on 32 vCPUs (Intel Xeon).", "PBEsol+U single point, 2 runs (18 atoms, 4 k-points, spin-polarised): 19 to 50 s each on 4 vCPUs (Intel Xeon).", "PBEsol+U search for the lowest filling of the orbitals (18 atoms, 4 k-points, spin-polarised, light settings): 2.8 min on 4 vCPUs (Intel Xeon).", "r²SCAN+rVV10 single point with independent-particle optics, 2 runs (18 atoms, 60 k-points, spin-polarised): 4.2 min (1 k-point for the optics, 64 empty bands) and 27 min (140 empty bands, k·p interpolation between the k-points) on 16 vCPUs (Intel Xeon).", "Together these used 19 vCPU-hours."]}}